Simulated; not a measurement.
{"formula": "YZr2Ir2In3", "space_group": "Amm2", "property": "Bader charges", "method": {"name": "r²SCAN, with Bader's analysis of the density", "program": "our DFT code", "known_error": "In our tests on over 100 crystals, our DFT code's and VASP's mean charges of an element differed by 0.01 e in the median, and by about 0.3 e at most, in perchlorates, where our DFT code's match a calculation with all the electrons."}, "notes": ["A Bader charge is not an oxidation state: in a salt it's usually smaller, and in an alloy it also counts how the atoms share the space.", "Our own script averages the atoms' charges, and gives any maximum of the density on a bond between two like atoms of a non-metal or metalloid to those atoms.", "Electrons between the atoms, as in an electride, count as an atom's unless the density has a maximum there.", "The values leave out spin–orbit coupling."], "structure": {"cell": {"a": 3.391, "b": 13.227, "c": 7.499}, "sites": [["Y", "2a", 0, 0, 0], ["Zr", "4d", 0, 0.2131, 0.3677], ["Ir", "4e", 0.5, 0.1732, 0.0836], ["In", "2b", 0.5, 0, 0.3515], ["In", "4e", 0.5, 0.1178, 0.6935]], "relaxed_in": "r²SCAN", "starting_structure": "a calculated one from the Open Quantum Materials Database"}, "values": {"mean_charges_e": {"Y": 1.62, "Zr": 1.61, "Ir": -1.89, "In": -0.36}, "mean_basin_volumes_Å3": {"Y": 14.7, "Zr": 14.5, "Ir": 25.5, "In": 24.5}}, "ground_state": {"method": "r²SCAN", "program": "our DFT code", "energy_above_hull_meV_per_atom": 39, "magnetic_order": "none"}, "run_times": {"this_property": ["Our DFT code, r²SCAN single point with Bader charges (8 atoms, 540 k-points): 47 s on 4 vCPUs (AMD EPYC)."]}}